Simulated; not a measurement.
{"material": "HfO2 with Y on 12.5% of the cation sites and compensating vacancies on 3.12% of the O sites, as a (111) film at -2% biaxial strain", "wanted": "its permittivity, stiffness and piezoelectric constants", "series": ["HfO2 with 2n Y on cation sites and n anion vacancies, in a cell of 32 formula units, as a (111) film at -2% strain: the number n changes", "Fluorite oxides with 4 Y on cation sites and 2 anion vacancies, in a cell of 32 formula units, as a (111) film at -2% strain: the host changes", "HfO2 with 4 X on cation sites and 2 anion vacancies, in a cell of 32 formula units, as a (111) film at -2% strain: the element X changes", "HfO2 with 4 Y on cation sites and 2 anion vacancies, in a cell of 32 formula units, as a (111) film: the strain changes"], "method": "Plane-wave PAW DFT in our DFT code, at 0 K, in a neutral periodic cell of 32 formula units, Hf28Y4O62, with a smooth cutoff centred at 570 eV (510 in HSE06). Structures were searched with the learned potential PET-MAD, and relaxed on the forces of r²SCAN+rVV10. The cations are in one fixed quasi-random arrangement. Vacancies and guest anions are on the lowest sites that a search of each stress-free phase found. The search for the tetragonal phase leans against forms in which Hf and Zr lose their eighth bond, so such a form can lie lower. The film is a bulk cell with no surfaces, whose plane is held at this strain from the same composition's stress-free polar phase (positive is tensile). It can stretch and shear out of that plane. The other phases are clamped to that plane, each in the lowest of the orientations that fit it best. One that wasn't found may last in an orientation that fits less well. Values in r²SCAN, PBEsol and LDA are each relaxed again in that functional, on its own lattice. Gaps are between the last filled and the first empty level on four k-points that include Γ, after a search for lower electronic states, and HSE06's are on the r²SCAN+rVV10 structures. Optical permittivities and Born charges are by perturbation theory, on k-points that our DFT code refines. The ions' harmonic response, the stiffness and the Berry phases are by finite differences on the k-point (¼, ¼, ¼).", "definitions": "Permittivities are relative and at fixed strain, stiffnesses are at fixed field, and piezoelectric constants are the proper ones. All are those of one domain, with no part from moving walls, hopping defects or a change of phase. Axes 1, 2 and 3 are x, y and z, which lie along or near each cell's a, b and c. In the polar phase a is the long axis, and c points along the polarisation as counted from the fluorite structure. The tetragonal phase has a cell like the fluorite's, and its fourfold axis is that of its largest shift, which is usually a. d33f is along the normal of the film, with the plane across it clamped. A mean is a third of the trace. Stiffnesses are the slopes of the stress in the strained state, and C13 is that of σ3. The effective polar frequency is that at which one vibration with all the Born charges' strength would give the ions' part of the permittivity. The shifts are means along axis 3, for a field or a strain along it, and linearity is tested only there. Coordinations are Hoppe's effective ones.", "known_errors": ["Mean errors of r²SCAN+rVV10 against measurements at room temperature, with marks that were set beforehand: monoclinic and polar fluorites' static permittivity, 17% on 4 values (mark 25%); bulk yttria-stabilised zirconia's static permittivity, 21% on 4 values (mark 20%) and 44% on 1 change with doping, which misses; doped tetragonal and cubic films' static permittivity, 41% on 6 values (mark 25%), which misses; yttria-stabilised zirconia's optical permittivity, 9% on 1 value (mark 10%).", "For HfO2 and its alloys alone, the sizes were off by these amounts: static permittivity −31 to +145% (8 values).", "For ZrO2 and its alloys alone, the sizes were off by these amounts: static permittivity −11 to +27% (6 values); optical permittivity +9% (1 value).", "Laboratories differ by up to about half on these permittivities. Stiffnesses, piezoelectric constants, strained films and uncompensated vacancies weren't checked against measurements.", "Against denser k-meshes, in one or two doped cells, the semilocal permittivities, stiffnesses and e33 moved by 0.2% at most, and the shears' e by under 2%, but the one k-point splits tetragonal HfO2's two equal principal values by up to 6%.", "In 16 polar cells VASP, along our DFT code's patterns of shifts, differed on average by 2.9% in the ions' part of ε33, 3.7% in e33 and 0.6% in C33.", "In 3 doped hafnias, the standard deviation between two or three quasi-random arrangements was 0 to 2% in the monoclinic phase's mean static permittivity, 1 to 5% in the polar one's, 18 to 39% in the tetragonal one's and 7 to 43% in e33.", "In 5 doped zirconias, the standard deviation between two or three quasi-random arrangements was 0 to 1% in the monoclinic phase's mean static permittivity, 1 to 10% in the polar one's, 2 to 7% in the tetragonal one's and 3 to 32% in e33."], "doubts": ["Some of these results are doubtful; see the notes after them."], "phases": {"polar orthorhombic (Pca2₁)": {"mean_static_permittivity": {"r²SCAN+rVV10": 20.8, "r²SCAN": 21.3, "PBEsol": 22.1, "LDA": 21.2}, "static_permittivity_normal_to_the_film": {"r²SCAN+rVV10": 21.7, "r²SCAN": 22.3, "PBEsol": 23.1, "LDA": 22.0}, "static_permittivity_11_22_33": {"r²SCAN+rVV10": [18.5, 21.4, 22.4], "r²SCAN": [18.9, 22.0, 22.9], "PBEsol": [19.6, 23.1, 23.7], "LDA": [18.8, 22.1, 22.7]}, "mean_optical_permittivity": {"r²SCAN+rVV10": 4.6, "r²SCAN": 4.57, "PBEsol": 4.99, "LDA": 5.01}, "e33_C_per_m2": {"r²SCAN+rVV10": -1.07, "r²SCAN": -0.9, "PBEsol": -1.01, "LDA": -1.19}, "e31_C_per_m2": {"r²SCAN+rVV10": -0.36, "r²SCAN": -0.47, "PBEsol": -0.33, "LDA": -0.16}, "e32_C_per_m2": {"r²SCAN+rVV10": -1.03, "r²SCAN": -0.97, "PBEsol": -0.98, "LDA": -1.02}, "e15_C_per_m2": {"r²SCAN+rVV10": 0.16, "r²SCAN": 0.14, "PBEsol": 0.16, "LDA": 0.2}, "e24_C_per_m2": {"r²SCAN+rVV10": 0.66, "r²SCAN": 0.66, "PBEsol": 0.7, "LDA": 0.75}, "d33f_pm_per_V": {"r²SCAN+rVV10": -2.13, "r²SCAN": -2.32, "PBEsol": -2.13, "LDA": -1.73}, "C11_C22_C33_GPa": {"r²SCAN+rVV10": [396, 409, 410], "r²SCAN": [383, 406, 410], "PBEsol": [378, 392, 393], "LDA": [407, 413, 411]}, "C23_C13_C12_GPa": {"r²SCAN+rVV10": [147, 142, 169], "r²SCAN": [145, 135, 161], "PBEsol": [143, 138, 163], "LDA": [154, 155, 180]}, "C44_C55_C66_GPa": {"r²SCAN+rVV10": [83, 77, 111], "r²SCAN": [82, 73, 108], "PBEsol": [76, 72, 104], "LDA": [79, 79, 111]}, "gap_eV": {"r²SCAN+rVV10": 4.33, "r²SCAN": 4.4, "PBEsol": 3.9, "LDA": 3.86, "HSE06": 5.49}, "lattice_constants_A": {"r²SCAN+rVV10": [5.195, 5.032, 5.093], "r²SCAN": [5.21, 5.043, 5.107], "PBEsol": [5.19, 5.03, 5.09], "LDA": [5.142, 4.99, 5.047]}, "what_explains_them_in_r²SCAN+rVV10": {"angles_deg": [88.2, 88.4, 88.5], "volume_per_cation_site_A3": 33.24, "density_g_per_cm3": 9.905, "by_element": {"Y": {"coordination": 6.8, "bond_A": 2.276, "bader_charge_e": 2.24, "mean_born_charge_e": 3.94, "shift_against_O_pm_per_MV_per_cm": 0.81, "shift_against_O_pm_per_percent_of_strain": -1.15}, "Hf": {"coordination": 6.6, "bond_A": 2.115, "bader_charge_e": 2.72, "mean_born_charge_e": 5.13, "shift_against_O_pm_per_MV_per_cm": 0.77, "shift_against_O_pm_per_percent_of_strain": -0.8}, "O": {"coordination": 3.4, "bond_A": 2.128, "bader_charge_e": -1.37, "mean_born_charge_e": -2.57}}, "mean_stress_in_the_plane_GPa": -6.3, "anions'_mean_polar_shift_A": 0.239, "vacancies'_and_guest_anions'_sites": [{"what": "anion vacancy", "bonded_sites": ["Hf", "Hf", "Y"], "nearest_dopant_A": 2.0, "nearest_vacancy_A": 5.9}, {"what": "anion vacancy", "bonded_sites": ["Hf", "Hf", "Hf"], "nearest_dopant_A": 3.4, "nearest_vacancy_A": 5.9}], "effective_polar_frequency_per_cm": 304, "ions'_part_of_the_permittivity_33": {"linear": 17.9, "between fields of ±1 MV/cm": 17.9}, "with_the_ions_clamped": {"e33_C_per_m2": 0.49, "C33_GPa": 456}, "ions'_part_of_e33_C_per_m2": {"linear": -1.56, "between strains of ±0.5%": -1.56}}, "second_code": {"method": "VASP 6.6.1, in r²SCAN+rVV10 at 600 eV on a shifted 2×2×2 k-mesh, from its own forces, stresses and Berry phases at our DFT code's structure, with the ions free only along our DFT code's patterns of shifts", "ions'_part_of_the_permittivity_33": {"our DFT code": 17.89, "VASP": 17.49}, "e33_C_per_m2": {"our DFT code": -1.07, "VASP": -1.1}, "C33_GPa": {"our DFT code": 410, "VASP": 414}}}, "tetragonal (P4₂/nmc)": {"orientation": "It has its fourfold axis at about 55° to the film's normal.", "mean_static_permittivity": {"r²SCAN+rVV10": 40.3, "r²SCAN": 32.6, "PBEsol": 41.1, "LDA": 36.8}, "static_permittivity_normal_to_the_film": {"r²SCAN+rVV10": 63.0, "r²SCAN": 42.2, "PBEsol": 56.9, "LDA": 51.3}, "static_permittivity's_principal_values": {"r²SCAN+rVV10": [24.3, 28.7, 68.0], "r²SCAN": [24.6, 28.8, 44.4], "PBEsol": [25.6, 34.0, 63.8], "LDA": [24.4, 28.2, 57.7]}, "mean_optical_permittivity": {"r²SCAN+rVV10": 4.64, "r²SCAN": 4.61, "PBEsol": 5.03, "LDA": 5.06}, "gap_eV": {"r²SCAN+rVV10": 4.85, "r²SCAN": 4.85, "PBEsol": 4.31, "LDA": 4.28, "HSE06": 6.01}, "lattice_constants_A": {"r²SCAN+rVV10": [5.104, 5.086, 5.095], "r²SCAN": [5.113, 5.101, 5.116], "PBEsol": [5.098, 5.083, 5.093], "LDA": [5.054, 5.036, 5.045]}, "share_of_Hf_and_Zr_with_eight_bonds_of_those_that_vacancies_allow": {"r²SCAN+rVV10": 0.62, "r²SCAN": 0.52, "PBEsol": 0.62, "LDA": 0.67}, "what_explains_them_in_r²SCAN+rVV10": {"angles_deg": [87.6, 89.4, 89.0], "volume_per_cation_site_A3": 33.03, "density_g_per_cm3": 9.97, "by_element": {"Y": {"coordination": 7.7, "bond_A": 2.321, "bader_charge_e": 2.26, "mean_born_charge_e": 3.95, "shift_against_O_pm_per_MV_per_cm": 1.32}, "Hf": {"coordination": 6.8, "bond_A": 2.133, "bader_charge_e": 2.73, "mean_born_charge_e": 5.2, "shift_against_O_pm_per_MV_per_cm": 2.14}, "O": {"coordination": 3.5, "bond_A": 2.15, "bader_charge_e": -1.38, "mean_born_charge_e": -2.6}}, "mean_stress_in_the_plane_GPa": -3.5, "anions'_mean_tetragonal_shift_along_a_b_c_A": [0.11, 0.13, 0.09], "vacancies'_and_guest_anions'_sites": [{"what": "anion vacancy", "bonded_sites": ["Hf", "Hf", "Hf", "Hf"], "nearest_dopant_A": 4.1, "nearest_vacancy_A": 6.1}, {"what": "anion vacancy", "bonded_sites": ["Hf", "Hf", "Hf", "Hf"], "nearest_dopant_A": 4.2, "nearest_vacancy_A": 6.1}], "effective_polar_frequency_per_cm": 205, "ions'_part_of_the_permittivity_33": {"linear": 46.8, "between fields of ±1 MV/cm": 49.9}}}, "monoclinic (P2₁/c)": {"not_found": "It relaxed to a structure nearer to the tetragonal phase. It ended 0.30 Å rms from the pure tetragonal phase, with 1 atom over 0.7 Å from its sites, and 16% of the way to the antipolar phase."}}, "changes": {"from": "HfO2 with Y on 12.5% of the cation sites and compensating vacancies on 3.12% of the O sites, as a (111) film at 0% biaxial strain", "the polar phase's static permittivity normal to the film": {"r²SCAN+rVV10": 0.2, "r²SCAN": 0.5, "PBEsol": 0.1, "LDA": -0.5, "methods_agree_on_the_sign": "no"}, "the polar phase's e33, in C/m²": {"r²SCAN+rVV10": -0.43, "r²SCAN": -0.29, "PBEsol": -0.48, "LDA": -0.49, "methods_agree_on_the_sign": "yes"}, "the polar phase's d33 with its plane clamped, in pm/V": {"r²SCAN+rVV10": -1.75, "r²SCAN": -1.69, "PBEsol": -1.91, "LDA": -2.53, "methods_agree_on_the_sign": "yes"}, "the tetragonal phase's static permittivity normal to the film, with its fourfold axis at about 55° to the film's normal": {"r²SCAN+rVV10": 36.6, "r²SCAN": 15.3, "PBEsol": 28.8, "LDA": 24.1, "methods_agree_on_the_sign": "yes", "note": "In at least one method the other case's tetragonal cell is far from its pure phase."}}, "r²SCAN+rVV10_structure_of_the_polar_phase": {"cell_A": [[10.387, 0.151, 0.172], [0.108, 10.062, 0.172], [0.108, 0.151, 10.184]], "fractional_positions": {"Y": "0.9844 0.9991 0.0015; 0.7622 0.4832 0.7308; 0.5020 0.4879 0.4947; 0.5139 0.2520 0.2480", "Hf": "0.9844 0.9906 0.5078; 0.0162 0.7573 0.7576; 0.0172 0.7582 0.2512; 0.9798 0.4953 0.9981; 0.9948 0.4969 0.4941; 0.0173 0.2587 0.7527; 0.0204 0.2617 0.2528; 0.7646 0.9877 0.7530; 0.7594 0.9899 0.2641; 0.7402 0.7721 0.0195; 0.7341 0.7562 0.5040; 0.7670 0.4897 0.2493; 0.7332 0.2626 0.9990; 0.7608 0.2508 0.4847; 0.4806 0.9945 0.9962; 0.4817 0.9802 0.4755; 0.4997 0.7678 0.7464; 0.5100 0.7509 0.2427; 0.4813 0.4946 0.0071; 0.5118 0.2632 0.7704; 0.2611 0.9959 0.7457; 0.2590 0.9881 0.2449; 0.2310 0.7585 0.9971; 0.2298 0.7541 0.5030; 0.2687 0.4902 0.7485; 0.2654 0.4874 0.2522; 0.2297 0.2654 0.0058; 0.2385 0.2597 0.5043", "O": "0.8624 0.8534 0.8814; 0.8803 0.8476 0.6306; 0.8675 0.8588 0.3841; 0.8709 0.8545 0.1414; 0.9156 0.5993 0.8254; 0.8281 0.5878 0.5486; 0.9330 0.5910 0.3107; 0.8126 0.5945 0.0709; 0.8721 0.3476 0.8757; 0.8967 0.3516 0.6151; 0.8806 0.3633 0.3716; 0.8829 0.3584 0.1244; 0.9272 0.0908 0.8107; 0.8176 0.0855 0.5831; 0.9101 0.1085 0.3430; 0.8050 0.1052 0.1016; 0.6178 0.8630 0.8721; 0.6247 0.9060 0.6186; 0.6143 0.8672 0.3698; 0.6279 0.9053 0.1270; 0.6057 0.6415 0.6301; 0.6698 0.6407 0.3419; 0.5718 0.6623 0.0668; 0.6122 0.3999 0.8739; 0.6360 0.3323 0.6196; 0.6413 0.3749 0.3674; 0.6345 0.3993 0.1189; 0.6785 0.1500 0.8267; 0.6462 0.1151 0.3899; 0.5590 0.1647 0.0482; 0.3603 0.8629 0.8719; 0.3791 0.8532 0.6175; 0.3648 0.8445 0.3734; 0.3814 0.8521 0.1196; 0.4355 0.5988 0.8316; 0.3286 0.5981 0.5807; 0.4300 0.5834 0.3043; 0.3141 0.5937 0.0742; 0.3673 0.3614 0.8813; 0.3851 0.3461 0.6356; 0.3668 0.3537 0.3806; 0.3718 0.3568 0.1238; 0.4355 0.0842 0.8109; 0.3413 0.0960 0.5671; 0.4260 0.0667 0.3039; 0.3141 0.0887 0.0651; 0.1186 0.8913 0.8678; 0.1336 0.8941 0.6232; 0.1118 0.8949 0.3744; 0.1353 0.8859 0.1271; 0.1806 0.6539 0.8246; 0.0688 0.6573 0.5807; 0.1770 0.6526 0.3334; 0.0599 0.6643 0.0676; 0.1162 0.3957 0.8749; 0.1398 0.3961 0.6252; 0.1223 0.3890 0.3749; 0.1279 0.4039 0.1270; 0.1835 0.1594 0.8281; 0.0773 0.1514 0.5789; 0.1806 0.1540 0.3278; 0.0719 0.1670 0.0853"}}, "notes_on_the_results": {"doubts": ["In every method the tetragonal cell has distorted with the cell's own period, and only 52 to 67% of the Hf and Zr that could have eight bonds keep them. That can halve its permittivity."]}, "run_times": ["one phase's search with PET-MAD, and its r²SCAN+rVV10 relaxations in our DFT code, 3 runs (94 atoms): 1,066 to 1,619 s each on 4 vCPUs (AMD EPYC).", "one phase's search with PET-MAD, and its r²SCAN+rVV10 relaxations in our DFT code, 3 runs (94 atoms): 1,930 to 3,077 s each on 8 vCPUs (AMD EPYC).", "one phase's r²SCAN+rVV10 relaxations in our DFT code as a clamped film, with starts and steps from PET-MAD, 3 runs (94 atoms): 222 to 302 s each on 8 vCPUs (Intel Xeon).", "r²SCAN+rVV10 relaxations and responses to fields and strains, for 2 phases, in our DFT code (94 atoms): 4,152 s on 16 vCPUs (Intel Xeon).", "the phases relaxed again in r²SCAN, in our DFT code, with steps from PET-MAD (94 atoms): 547 s on 8 vCPUs (Intel Xeon).", "r²SCAN relaxations and responses to fields and strains, for 2 phases, in our DFT code (94 atoms): 1,904 s on 16 vCPUs (Intel Xeon).", "the phases relaxed again in PBEsol, in our DFT code, with steps from PET-MAD (94 atoms): 96 s on 8 vCPUs (Intel Xeon).", "PBEsol relaxations and responses to fields and strains, for 2 phases, in our DFT code (94 atoms): 1,319 s on 16 vCPUs (Intel Xeon).", "the phases relaxed again in LDA, in our DFT code, with steps from PET-MAD (94 atoms): 153 s on 8 vCPUs (Intel Xeon).", "LDA relaxations and responses to fields and strains, for 2 phases, in our DFT code (94 atoms): 1,348 s on 16 vCPUs (Intel Xeon).", "HSE06 single points in our DFT code, with a search for lower electronic states (94 atoms): 22 s on one H100."]}